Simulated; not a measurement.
{"formula": "Y4AgIn", "space_group": "P4/mmm", "property": "Bader charges", "method": {"name": "r²SCAN, with Bader's analysis of the density", "program": "our DFT code", "known_error": "In our tests on over 100 crystals, our DFT code's and VASP's mean charges of an element differed by 0.01 e in the median, and by about 0.3 e at most, in perchlorates, where our DFT code's match a calculation with all the electrons."}, "notes": ["A Bader charge is not an oxidation state: in a salt it's usually smaller, and in an alloy it also counts how the atoms share the space.", "Our own script averages the atoms' charges, and gives any maximum of the density on a bond between two like atoms of a non-metal or metalloid to those atoms.", "Electrons between the atoms, as in an electride, count as an atom's unless the density has a maximum there.", "The remaining notes are on the crystal's structure and ground state.", "r²SCAN can give a metal moments that are too large, or that the real one lacks, and can choose the wrong order."], "caution": "The crystal's structure or ground state is in some doubt; see the notes after the results.", "structure": {"cell": {"a": 3.669, "c": 12.511}, "sites": [["Y", "2g", 0, 0, 0.3429], ["Y", "2h", 0.5, 0.5, 0.1435], ["Ag", "1a", 0, 0, 0], ["In", "1d", 0.5, 0.5, 0.5]], "relaxed_in": "r²SCAN", "starting_structure": "a calculated one from the Alexandria database"}, "values": {"mean_charges_e": {"Y": 0.99, "Ag": -1.74, "In": -1.65}, "mean_basin_volumes_Å3": {"Y": 23.1, "Ag": 33.1, "In": 37.1}, "electrons_outside_the_atoms_per_formula_unit": 0.59}, "ground_state": {"method": "r²SCAN", "program": "our DFT code", "energy_above_hull_meV_per_atom": 49, "magnetic_order": "ferromagnetic", "kind_of_order_is_decided_in_this_method": false}, "notes_on_the_results": {"notes": ["The density has maxima away from the nuclei, whose 0.59 electrons per formula unit belong to no atom.", "The basins leave out 3% of the cell, where the density is under 0.001 electrons per bohr³ or belongs to no atom.", "The remaining notes are on the crystal's structure and ground state.", "The magnetic order is undecided, since the lowest states are too close to rank with confidence."]}, "run_times": {"this_property": ["Our DFT code, r²SCAN single point with Bader charges (6 atoms, 512 k-points, spin-polarised): 53 s on 4 vCPUs (AMD EPYC)."]}}